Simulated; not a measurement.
{"formula": "Ba6AsP2N", "space_group": "P2_1/c", "property": "refractive index and optical absorption", "method": {"name": "r²SCAN+rVV10 by independent particles, moved to HSE06's gap, without excitons, local fields, phonons or spin–orbit coupling", "program": "dft", "known_error": "In our tests on 54 crystals with direct gaps over 1.2 eV, it missed the refractive index measured below the gap by 3% on average, while Abbe numbers were about a quarter too high, and absorption near the edge was often only half the measured."}, "notes": ["The onsets share the error of HSE06's gap. In our tests on 150 semiconductors to which it gave 1 to 4 eV, HSE06 missed the measured gap by 0.3 eV on average, and was up to about 1 eV too narrow in ionic ones."], "caution": "Some of these results are doubtful; see the notes after them.", "values": {"refractive_index_at_long_wavelengths": 2.78, "electronic_permittivity": 7.71, "refractive_index_at_589_nm": 3.58, "refractive_index_at_589_nm_by_polarisation": {"along a": 3.47, "perpendicular to the ab plane": 3.51, "along b": 3.75}, "birefringence_at_long_wavelengths": 0.082, "birefringence_at_589_nm": 0.278, "abbe_number": null, "onset_of_direct_absorption_at_1_per_μm_eV": 1.59, "onset_above_band_gap_eV": 0.34, "onset_of_direct_absorption_at_10_per_μm_eV": 2.17, "direct_absorption_at_589_nm_per_μm": 7.2, "efficiency_of_an_ideal_solar_cell_0.5_μm_thick_by_direct_absorption_percent": 23.7}, "structure": {"cell": {"a": 7.65, "b": 8.227, "c": 13.309, "beta": 124.54}, "sites": [["Ba", "4e", 0.1355, 0.067, 0.2702], ["Ba", "4e", 0.2723, 0.6701, 0.0636], ["Ba", "4e", 0.4055, 0.2031, 0.072], ["As", "2a", 0, 0, 0], ["P", "4e", 0.2778, 0.0778, 0.7503], ["N", "2d", 0.5, 0, 0.5]], "relaxed_in": "r²SCAN+rVV10", "starting_structure": "a calculated one from the Alexandria database"}, "ground_state": {"method": "r²SCAN+rVV10", "program": "dft", "energy_above_hull_meV_per_atom": 80, "magnetic_order": "none"}, "notes_on_the_results": {"notes": ["Every transition is moved up by 0.41 eV, which makes the least direct gap 1.25 eV, as in HSE06. That is also its band gap.", "The transition across r²SCAN+rVV10's least direct gap, at Γ, is weak: its Kane energy 2|p|²/m is 0.10 eV, as a mean over polarisations. That is summed over the 2 transitions within about 0.03 eV of the lowest. The first transition at that point whose mean Kane energy is 1 eV or more lies 0.86 eV higher.", "Direct absorption that is under 1 per μm, but can still matter in a thick piece, begins at the least direct gap of 1.25 eV.", "Some polarisation reaches 1 per μm at 1.51 eV, and at 1.78 eV all of them do, a spread of 0.27 eV. The first polarisation lies along b and the last at 15° from c, 90° apart.", "Up to 8 eV, the mean ε₂, smoothed by 0.1 eV, has a peak of 11 at 3.2 eV.", "Light of 589 nm lies above the direct gap, so the index there is the real part of a complex one, which we haven't tested and which can change fast with the wavelength. The mean index rises by 0.1082 from 656 to 486 nm, for an Abbe number of 23.9, which doesn't count, since the crystal absorbs at or near those wavelengths.", "Sunlight (AM1.5G) offers 37.7 mA/cm² above the band gap of 1.25 eV, of which a film 500 nm thick on a mirror, with no reflection at its front, absorbs 27.3. With only the radiative loss of a perfect absorber with that gap, a film's efficiency would be 23.7%.", "The remaining notes are on the crystal's structure and ground state.", "At its size, the gap in r²SCAN+rVV10 is typically 20 to 40% too narrow, by our tests, and can be under half the real one."]}, "run_times": {"this_property": ["HSE06 single point with band energies (20 atoms, 18 k-points, bands at 8 k-points): 37 s on 32 vCPUs (AMD EPYC).", "r²SCAN+rVV10 single point with independent-particle optics (20 atoms, 60 k-points, 268 bands, k·p interpolation between the k-points): 71 s on 16 vCPUs (AMD EPYC).", "r²SCAN+rVV10 single point with independent-particle optics (20 atoms, 60 k-points, 1 k-point for the optics, 94 empty bands): 44 s on 16 vCPUs (AMD EPYC).", "Together these used 50 vCPU-minutes."]}}